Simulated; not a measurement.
{"formula": "KOH·H2O", "space_group": "P2_1/c", "property": "electric field gradients and quadrupole couplings", "method": {"name": "r²SCAN", "program": "dft", "known_error": "In our tests on 74 crystals, 83 quadrupole couplings of various elements lay typically 10% from the measured ones, and within 25% four times in five, though small ones can be far off."}, "notes": ["The gradients are for atoms at rest. Vzz is the tensor's principal value of largest size. A coupling is the size of eQVzz/h, for the isotope's tabulated quadrupole moment Q (Stone, IAEA, INDC(NDS)-0833, 2021). A site's number counts its element's sites in the structure's order.", "Our tests had no ²H. Where water or a CH₃, NH₃ or NH₄ group turns, a measured coupling is an average, and can be far smaller.", "The remaining notes are on the crystal's structure and ground state.", "The gap in r²SCAN is typically 20 to 30% too narrow, by our tests."], "caution": "Some of these results are doubtful; see the notes after them.", "structure": {"cell": {"a": 5.817, "b": 5.734, "c": 7.827, "beta": 109.53}, "sites": [["K", "4e", 0.2031, 0.2448, 0.4248], ["O", "4e", 0.1552, 0.7438, 0.4142], ["O", "4e", 0.4448, 0.6368, 0.7372], ["H", "4e", 0.269, 0.701, 0.5399], ["H", "4e", 0.2685, 0.7089, 0.8462], ["H", "4e", 0.488, 0.0271, 0.2469]], "relaxed_in": "r²SCAN", "starting_structure": "a calculated one from the Materials Project"}, "values": {"sites": {"K": {"Vzz_1e21_V_per_m2": -1.04, "asymmetry": 0.45, "Vzz_axis": "at 78° to the line to its nearest atom, an H", "isotope": "39K", "quadrupole_coupling_size_MHz": 1.51, "highest_NQR_line_MHz": 0.782}, "O1": {"Vzz_1e21_V_per_m2": -10.4, "asymmetry": 0.88, "isotope": "17O", "quadrupole_coupling_size_MHz": 6.46, "highest_NQR_line_MHz": 1.74}, "O2": {"Vzz_1e21_V_per_m2": 12.2, "asymmetry": 0.1, "isotope": "17O", "quadrupole_coupling_size_MHz": 7.53, "highest_NQR_line_MHz": 2.26}, "H1": {"Vzz_1e21_V_per_m2": 2.15, "asymmetry": 0.13, "isotope": "2H", "quadrupole_coupling_size_MHz": 0.149, "highest_NQR_line_MHz": 0.116}, "H2": {"Vzz_1e21_V_per_m2": 2.22, "asymmetry": 0.13, "isotope": "2H", "quadrupole_coupling_size_MHz": 0.153, "highest_NQR_line_MHz": 0.12}, "H3": {"Vzz_1e21_V_per_m2": 4.09, "asymmetry": 0.01, "isotope": "2H", "quadrupole_coupling_size_MHz": 0.283, "highest_NQR_line_MHz": 0.213}}}, "ground_state": {"method": "r²SCAN", "program": "dft", "energy_above_hull_meV_per_atom": 0, "magnetic_order": "none"}, "notes_on_the_results": {"notes": ["Where the asymmetry is near 1, Vzz's sign and axis say little."]}, "run_times": {"this_property": ["r²SCAN single point with electric field gradients (24 atoms, 160 k-points): 5 s on 16 vCPUs (AMD EPYC)."]}}